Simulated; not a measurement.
{"fragment": "SiH2CH3", "formula": "SiCH5", "covered_by": "Si*, 21 in the cell, or 13.7 a nm²", "face": "NbSi₂(10-12)", "about": "Part of a network of reactions for the thermal atomic layer deposition of NbSi2 on itself. The slab was cut from the crystal at rev-vdW-DF2's lattice (a = 4.810, c = 6.607 Å), and is 7.6 Å thick, with its lowest 52% of atoms held and Si outermost. In rev-vdW-DF2 it had the lowest surface energy, by only 1 to 3%, of 24 endings of 6 low-index faces that aren't polar, each in its smallest cell, at chemical potentials midway between those of the film's equilibria with its two neighbouring solids. In rev-vdW-DF2's tests of this slab with Cl, CO and an adatom, a finer k-mesh than the energies' moved an energy of adsorption by up to 0.006 eV (0.5%), a wider cell (where the site was the same) by 0.01 eV (1.0%), and more held layers by 0.03 eV (2.5%), where the percentages are of those energies' mean size.", "method": "Plane-wave PAW DFT in our DFT code. rev-vdW-DF2 made the structures and vibrations, from starts that learned potentials proposed, and r²SCAN+rVV10, optB88-vdW and RPBE are single points on those structures. optB88-vdW is close kin to rev-vdW-DF2, so their agreement shows little. RPBE has no dispersion, so it binds large fragments too weakly, to the slab and to each other. A star marks what is adsorbed. Energies are electronic, with no zero-point energy unless they say so. PET-MAD ran with D3 dispersion. The slab is Nb27Si60, with its lowest 45 atoms held, in a cell of 1.53 nm² by 27.5 Å, with a dipole correction. Its k-mesh is 2×2 shifted for structures and 3×3 shifted for energies, which are extrapolated from a Gaussian smearing of 0.2 eV. Each energy had a search for lower electronic states. rev-vdW-DF2's also tested for a magnet, and the other methods have spin only where it found one. In a bond or a structure the slab's atoms are marked (s) and the layer's (l), and z is from the slab's highest atom under the layer alone. Atoms count as bonded within 1.22 times the sum of their covalent radii plus 0.1 Å, and hollows of different stacking aren't told apart. Wavenumbers are with the slab held still, so by the reduced mass the stretch of a bond to one of its atoms is too low, by up to about half where that atom is much the lighter. The layer is held still too, so the stretch of a heavy atom's bond to one of its light atoms can be several times too low. The layer serves as the surface. Its atoms stay near their places in the lowest arrangement found in which all touch the slab, and none of the slab's moves by over about 1.8 Å. Each energy is taken against that layer alone. Whatever the equation names is added to the whole layer. Whether such a layer would form, or last at a process's temperature, isn't tested here.", "the_layer_alone_in_rev-vdW-DF2": {"copies_by_their_bonds": {"Si to 1 Nb and 1 Si": 9, "Si to 1 Si": 4, "Si to 2 Nb and 2 Si": 2, "Si to 1 Nb and 3 Si": 2, "Si to 1 Nb and 2 Si": 2, "Si to 2 Nb and 1 Si": 1, "Si to 2 Si": 1}, "contacts_of_bonding_length_between_copies": {"Si–Si": 29}}, "known_errors": ["Against 9 binding energies of H, O and small molecules on Ru, Rh and Ir, derived from measurements, the mean absolute error was 0.33 eV (29% of the mean size) in rev-vdW-DF2, 0.49 (43%) in r²SCAN+rVV10, 0.33 (29%) in optB88-vdW and 0.29 (25%) in RPBE. In rev-vdW-DF2, all of them were too strong. RPBE's error is mostly that of NH₃ and two alkanes, which it binds too weakly or not at all. In rev-vdW-DF2, 7 differences between them of over 0.2 eV (0.61 on average) were 25% off, and 100% had the right sign. So rev-vdW-DF2 missed our pass mark (0.2 eV and 25%, with differences under 50% off and 85% right in sign). Trends between faces are barely tested. No measured case had a halogen, a precursor or a large ligand, or was on Mo or a compound.", "That check is of clean faces. Among spectators only two values were checked, water's binding among O on Ru and CO's barrier to burning among O on Rh (with 0.44 of a layer, against the measured 0.5), and the mean absolute error was 0.18 eV (20% of the mean size) in rev-vdW-DF2, 0.33 (37%) in r²SCAN+rVV10, 0.18 (21%) in optB88-vdW and 0.27 (30%) in RPBE. These are too few for a pass.", "A lower arrangement may exist. A fragment that is no step's reactant has seldom had such a start.", "Of 161 random states and tops on covered faces, a search twice as long from another seed found one lower by over 0.1 eV for 29 (18%), by 1.12 eV at most, and only a higher one for 25. It found one for 1 of the 2 that had none.", "In 14 random cases with no spin in the narrower cells, VASP's r²SCAN+rVV10 gave the saddles' heights over their two ends within 0.008 eV of this program's on average (1.0% of their mean size), and 0.04 eV at worst."], "search": "The learned potential PET-MAD relaxed 40 starts, and then 16 changes to the lowest. Another learned potential relaxed the lowest again, with more starts. DFT relaxed 4 of the proposed structures.", "reaction": "CH4(g) + SiH4(g) → SiH2CH3* + 1.5 H2(g)", "its_energy_eV": {"covered": {"rev-vdW-DF2": -0.53, "r²SCAN+rVV10": -0.6, "optB88-vdW": -0.61, "RPBE": 0.0, "range": "0.61 eV, 140% of their mean size (0.08 eV without RPBE)", "signs": "too near zero to tell"}, "clean": {"rev-vdW-DF2": -0.85, "r²SCAN+rVV10": -0.88, "optB88-vdW": -0.64, "RPBE": -0.07}}, "rise_from_the_clean_face_eV": {"rev-vdW-DF2": 0.33, "r²SCAN+rVV10": 0.29, "optB88-vdW": 0.03, "RPBE": 0.07, "range": "0.30 eV, 167% of their mean size (0.30 eV without RPBE)", "signs": "too near zero to tell"}, "in_rev-vdW-DF2": {"bonded": "Si to 1 Si", "bonded_on_the_clean_face": "Si to 2 Nb and 2 Si; H to 1 Nb (×2)", "bonds_to_the_slab_Å": {"Si5–Si(l)": [2.36]}, "own_bonds_Å": {"C1–H2": 1.1, "C1–H3": 1.1, "C1–H4": 1.1, "C1–Si5": 1.88, "Si5–H6": 1.5, "Si5–H7": 1.5}, "bader_charge_e": 0.16, "bader_charges_e": {"C1": -0.71, "H2": 0.01, "H3": 0.02, "H4": 0.02, "Si5": 2.11, "H6": -0.65, "H7": -0.65}, "work_function_eV": {"the_layer_alone": 4.68, "with_it": 4.45}, "wavenumbers_cm-1": "29 48 73 148 163 281 418 578 648 685 835 858 906 1238 1403 1405 2118 2134 2936 3009 3020", "structure_Å": "C1 0.00 0.00 4.64; H2 0.68 -0.32 3.83; H3 0.53 -0.12 5.60; H4 -0.87 -0.67 4.64; Si5 -0.52 1.79 4.40; H6 0.67 2.69 4.33; H7 -1.40 2.27 5.52; Si(l) -1.72 1.98 2.38"}, "run_times": ["a search for a fragment's layers with the learned potential PET-MAD (120 atoms): 4,608 s on 16 vCPUs (AMD EPYC).", "anneals by molecular dynamics, and relaxations with a learned potential, and not DFT (108 atoms): 109 s on one shared H100.", "relaxations with a learned potential, and not DFT, 2 runs (108 to 115 atoms): 1 to 11 s each on one shared H100.", "rev-vdW-DF2 relaxation of a slab in our DFT code, 9 runs (108 to 115 atoms): 69 to 803 s each on 16 vCPUs (AMD EPYC, Intel Xeon).", "rev-vdW-DF2 single point on a slab in our DFT code, with a search for lower electronic states, 4 runs (108 to 115 atoms): 25 to 362 s each on 16 vCPUs (AMD EPYC).", "a search for a fragment's poses with the learned potential PET-MAD (115 atoms): 298 s on 16 vCPUs (AMD EPYC).", "r²SCAN+rVV10 single point on a slab in our DFT code, with a search for lower electronic states, 2 runs (108 to 115 atoms): 290 to 526 s each on 16 vCPUs (Intel Xeon).", "optB88-vdW single point on a slab in our DFT code, with a search for lower electronic states, 2 runs (108 to 115 atoms): 106 to 140 s each on 16 vCPUs (Intel Xeon).", "RPBE single point on a slab in our DFT code, with a search for lower electronic states, 2 runs (108 to 115 atoms): 44 to 109 s each on 16 vCPUs (AMD EPYC, Intel Xeon).", "rev-vdW-DF2 force constants of an adsorbate by finite differences in our DFT code, 2 runs (115 atoms): 246 to 370 s each on 16 vCPUs (AMD EPYC)."]}